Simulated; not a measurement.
{"formula": "Y3CuGa3Si2", "space_group": "P-62m", "property": "relaxed structure and formation energy", "method": {"name": "r²SCAN", "program": "dft", "known_error": "On alloys and other crystals with few anions or none in our tests, it missed measured formation enthalpies by 0.05 eV per atom and volumes by 1.5% on average. Its competing phases and elements may have used any of our builds. Put on one zero, their energies agreed within 0.13 meV per atom in nine of ten, but about one magnetic run in fifty ended in another state."}, "notes": ["A learned potential took the relaxation's first steps, and DFT finished it. No distortion of lower symmetry was looked for, except any that an order of spins or orbitals brings, so the crystal may be unstable against one.", "The hull is built from a list of measured and predicted phases of these elements, in the same method. Most of those were relaxed by a learned potential and then loosely by DFT, which in a few left the potential's cell as it was.", "In our tests the cohesive energies of 22 transition metals missed by 0.4 eV per atom on average, and a compound carries its elements' errors in proportion.", "The states at the Fermi level are averaged over about 0.1 eV.", "The formation energy is relative to hcp Y (ferromagnetic in r²SCAN, unlike the real metal; the moments lower that metal by about 40 meV per Y atom), fcc Cu, α-Ga and diamond Si.", "Our list of phases has no other structure of this formula, so none was compared."], "values": {"formation_energy_eV_per_atom": -0.664, "energy_above_hull_meV_per_atom": 120, "cohesive_energy_eV_per_atom": 4.45, "band_gap_eV": 0.0, "states_at_fermi_level_per_eV_per_atom": 0.35, "unenhanced_sommerfeld_coefficient_mJ_per_K2_per_mol_of_atoms": 0.83, "density_g_per_cm3": 5.76, "volume_Å3_per_atom": 19.06, "magnetic_order": "none", "dimensions_of_bonding": 3, "is_polar": false, "nearest_neighbours_Å": {"Cu–Ga": 2.65, "Ga–Si": 2.69, "Y–Cu": 2.79}, "neighbours": {"Y": "1 Cu at 2.79 Å, 4 Si at 2.95 Å, 6 Ga (4 at 3.19 and 2 at 3.23 Å) and 4 Y at 3.65 Å", "Cu": "6 Ga at 2.65 Å and 3 Y at 2.79 Å", "Ga": "2 Cu at 2.65 Å, 2 Si at 2.69 Å, 2 Ga at 2.87 Å and 6 Y (4 at 3.19 and 2 at 3.23 Å)", "Si": "3 Ga at 2.69 Å and 6 Y at 2.95 Å"}, "shortest_distances_of_other_pairs_Å": {"Si–Si": 3.99}, "lowest_mixture_of_other_formulas": [{"formula": "YGa2", "space_group": "P6/mmm", "share_of_atoms": 0.5, "formation_energy_eV_per_atom": -0.773, "structure_is_from": "the Materials Project"}, {"formula": "Y3Cu2Si4", "space_group": "C2/m", "share_of_atoms": 0.5, "formation_energy_eV_per_atom": -0.794, "structure_is_from": "Alexandria"}], "energy_above_that_mixture_meV_per_atom": 120}, "structure": {"cell": {"a": 6.916, "c": 4.142}, "sites": [["Y", "3f", 0.4028, 0, 0], ["Cu", "1a", 0, 0, 0], ["Ga", "3g", 0.7603, 0, 0.5], ["Si", "2d", "1/3", "2/3", 0.5]], "relaxed_in": "r²SCAN", "before_relaxation": {"source": "a calculated one from the Alexandria database", "space_group": "P-62m", "cell": {"a": 6.982, "c": 4.138}, "sites": [["Y", "3f", 0.4026, 0, 0], ["Cu", "1a", 0, 0, 0], ["Ga", "3g", 0.7589, 0, 0.5], ["Si", "2d", "1/3", "2/3", 0.5]]}}, "notes_on_the_results": {"notes": ["No lower state came from starting with parallel or opposed spins."]}, "run_times": {"relaxation_and_ground_state": ["The learned potential PET-MAD, first guess at the structure, which DFT may not use (9 atoms): 12 s on 4 vCPUs (AMD EPYC).", "r²SCAN single point, 11 runs: from 8 s (9 atoms, 225 k-points, light settings) to 27 s (18 atoms, 5×5×5 k-mesh, spin-polarised, light settings) on 4 vCPUs (AMD EPYC), summing to 2.8 min.", "r²SCAN single point, 3 runs (18 atoms, spin-polarised, light settings): from 20 s to 28 s (both of those: 180 k-points) on 16 vCPUs (AMD EPYC), summing to 69 s.", "r²SCAN relaxation (9 atoms, 324 k-points, 4 steps): 21 s on 4 vCPUs (AMD EPYC).", "r²SCAN single point with band energies (9 atoms, 360 k-points, bands at 134 k-points): 12 s on 16 vCPUs (AMD EPYC).", "Together these used 35 vCPU-minutes."]}}